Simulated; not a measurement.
{"what": "Modifying a surface, as before an etch: OH replaced by Br, on GaN(10-10), with one OH on each top Ga and one H on each top N", "coverage": "4 exchanges in the cell, which is 4.1 per nm², or 2/3 for each (1×1) cell of the unreconstructed face", "series": "The coverage changes, through 1, 2, 4 and 6 in the cell.", "method": "Plane-wave PAW DFT in our DFT code, with a smooth cutoff centred on 570 eV, a Γ-centred 2×2 mesh, a dipole correction, and Gaussian smearing of 0.02 eV, extrapolated to zero. Slabs and gases were relaxed in r²SCAN+rVV10. RPBE, rev-vdW-DF2 and HSE06 are single points on the r²SCAN+rVV10 structures and lattice, and of those only rev-vdW-DF2 has dispersion. The cell keeps the untreated lattice, so a modified layer can be strained. Energies have no zero-point, thermal or spin–orbit terms, and none is a barrier. Each slab's energy had a search for lower electronic states, spin-polarised ones included (a lighter one in HSE06). Each gas is the lowest of a few shapes, in each functional's own lowest spin, which needn't be the measured ground state.", "starting_surface": "Ga₄₈H₂₄N₄₈O₁₂, over 98.6 Å². The slab was cut from the bulk crystal, with 4 bilayers and the same ending on its back. That and the lowest 2 bilayers are held. The best arrangements from annealing with the learned potential PET-MAD-S were at most 0.01 eV lower in DFT.", "search": "Basin hopping with short anneals, on the learned potentials PET-MAD-XS and PET-MAD-S (1.6), which have no spin, tried 6,499 structures, with the added atoms on the surface, in its bonds and beneath it. The lowest structures at a lower coverage (repeated at other sites) and with other added elements were also tried here, first on a learned potential. The surface's own atoms could move, but none was added or lost beyond the exchange, which fixes only the net composition. A structure didn't count if a molecule had come off (but for a hydride that hydrogen bonds hold), if two like added atoms had bonded, if one lay among the held atoms, or if it stood over 6 Å above the starting top. DFT calculated 15 of them and relaxed 6, with PET-MAD-S choosing the optimiser's steps. The lowest in this cell needn't be the real surface's form, nor one that it can reach.", "known_errors": "This surface's values haven't been checked against measurements. On elemental metals, r²SCAN+rVV10 overbound 14 measured adatoms by a mean 12% of their bonds (0.41 eV), and RPBE erred by 5%. Against nine measured enthalpies of reactions among main-group gases, the bare electronic energies were off by a mean 2% (0.16 eV) in r²SCAN+rVV10, 8% in RPBE, 5% in rev-vdW-DF2 and 2% in HSE06. Against four of tungsten's fluorides, which also lack spin–orbit coupling, r²SCAN+rVV10 overbound by a mean 7% (0.9 eV). Removal energies haven't been checked against measurements, and aren't etch rates. They can jump by several eV between coverages, with how well the hole heals. Of about 1,600 whose remaining atoms another calculation also reached, a fifth were over 10% lower with the rest in its lowest known form. RPBE's removal energies can be far below the others'. In one test each on Si, TiN and HfO₂, relaxing the slabs in RPBE at its own volume raised them by 1, 5 and 19% (up to 0.65 eV), which closed under a fifth of that difference. A second search, twice as hard and from another seed, ended over 0.05 eV a cell above or below the first in 3 of 78 plain overlayers, and in 33 of 76 rebuilt layers. Those 33 differed by a median 3% of the mean reaction energy (0.04 eV), and four by over 10%. On the same structures and one k-point, VASP differed from our DFT code by a mean 0.7% in both 173 reaction energies (0.01 eV) and 100 removal energies (0.03 eV).", "lowest_structure_in_r²SCAN+rVV10": "The added atoms lie on the surface, and break none of its back bonds.", "reaction_energies_eV (negative is downhill)": [{"reaction": "OH(surface) + HBr(g) → Br(surface) + H₂O(g)", "mean_from_the_starting_surface": {"r²SCAN+rVV10": -0.55, "RPBE": -0.39, "rev-vdW-DF2": -0.51, "HSE06": -0.51}, "methods_on_its_sign": "they agree", "mean_from_2_to_4_in_the_cell": {"r²SCAN+rVV10": -0.44, "RPBE": -0.27, "rev-vdW-DF2": -0.41, "HSE06": -0.4}}, {"reaction": "OH(surface) + 1/2 Br₂(g) → Br(surface) + 1/2 O₂(g) + 1/2 H₂(g)", "mean_from_the_starting_surface": {"r²SCAN+rVV10": 1.41, "RPBE": 1.5, "rev-vdW-DF2": 1.47, "HSE06": 1.57}, "methods_on_its_sign": "they agree"}], "taking_off_an_atom": {"about": "The energy to take one atom of the surface into the gas, alone or with ligands from within 5 Å. PET-MAD-S ranked up to 12 unlike atoms that have enough within that reach, mostly with only their own and the nearest others, and DFT relaxed what the easiest of those left behind. That had no further search, so each value is an upper bound on its reaction's energy in this cell. A lone atom was taken from a modified site. Bonds and moves are net changes, since a like atom can drop into the hole. Only these products were tried.", "from_this_surface": [{"leaves_as": "GaBr₃(g)", "its_unpaired_electrons_in_r²SCAN+rVV10": 0, "energy_eV": {"r²SCAN+rVV10": 6.55, "RPBE": 4.06, "rev-vdW-DF2": 5.95, "HSE06": 5.49}, "methods_on_the_sign": "they agree", "bonds_cut": {"Ga–N": 3, "Ga–Br": 2}, "its_ligands": "It had 1 of its 3 ligands, and took 2 from other atoms.", "atoms_tried": 6, "largest_move_of_the_rest_Å": 0.52}]}, "the_modified_layer": {"about": "All in r²SCAN+rVV10, as means over each group. For the surface's own atoms, two numbers are the values before and after the modification. Bonds are judged by distance. A back bond joins two of the starting surface's atoms, other than H and terminal groups, and counts as broken once it's 25% longer or another atom has gone into it. ICOHP (more negative for a stronger covalent bond, and not a bond energy) and the bond order ICOBI come from our DFT code's own, still provisional projection, and compare only between bonds of the same elements. Bader's charges are left out where their basins are in doubt. Löwdin's depend on the projection, and show only trends.", "added_atoms": [{"atoms": "4 Br, bonded to 1 Ga", "height_over_those_Å": 2.21, "Bader_charge_e": -0.55, "Löwdin_charge_e": -0.2, "Br–Ga": {"length_Å": 2.318, "ICOHP_eV": -6.4, "ICOBI": 0.89}}], "lowest_and_highest_added_atom_over_the_starting_top_Å": [0.06, 0.09], "mean_distance_to_the_nearest_like_added_atom_Å": {"Br": 3.42}, "the_surface's_atoms": [{"atoms": "4 Ga, bonded to 1 Br of the added atoms", "rise_Å": 0.01, "Bader_charge_e": [1.75, 1.61], "change_of_Löwdin_charge_e": -0.2, "back_bonds_an_atom": {"before": 3.0, "kept": 3.0}, "kept_back_bonds": {"to": "N", "length_Å": [1.946, 1.946], "ICOHP_eV": [-5.52, -5.47], "ICOBI": [0.641, 0.652]}}], "broken_back_bonds_in_the_cell": 0}, "levels_eV": {"about": "The edges are the highest filled and lowest empty levels on the mesh, from the vacuum over the top face. The whole slab's are often states of its untreated back, so the upper half's take only levels with a third or more of their weight above about the starting slab's middle, and can jump by 1 eV or more as a level crosses that share. They are a thin slab's, which may be surface states, and aren't the bulk's ionisation energy or electron affinity.", "edges": {"r²SCAN+rVV10": {"before": {"whole_slab": [-6.52, -3.6], "upper_half": [-6.52, -3.6]}, "after": {"whole_slab": [-6.58, -4.36], "upper_half": [-6.58, -4.36]}}, "HSE06": {"before": {"whole_slab": [-7.1, -3.27], "upper_half": [-7.1, -3.27]}, "after": {"whole_slab": [-7.1, -4.03], "upper_half": [-7.1, -4.03]}}}, "rise_of_the_vacuum_level_over_the_held_atoms'_potential": {"r²SCAN+rVV10": 0.8, "RPBE": 0.75, "rev-vdW-DF2": 0.73, "HSE06": 0.78}}, "other_structures": {"others_that_r²SCAN+rVV10_relaxed_to_within_0.01_to_0.2_eV_a_cell": 4, "some_with_other_sites_or_bonds (which needn't be the next lowest)": [{"r²SCAN+rVV10_energy_above_this_one_eV_a_cell": 1.28, "added_atoms": "4 Br bonded to 1 Ga. Broken bonds of the surface's own: 2. New ones: 2."}]}, "structure": {"about": "Relaxed in r²SCAN+rVV10, in Cartesian Å, and without its 90 deepest atoms.", "cell": [[10.845, 0.0, 0.0], [-4.937, 9.095, 0.0], [0.0, 0.0, 33.0]], "added": ["Br 0.10 2.35 15.61", "Br 6.16 5.49 15.59", "Br 3.17 3.84 15.58", "Br -1.70 7.22 15.58"], "others": ["H 8.90 1.15 15.58", "H 1.87 8.87 15.25", "O 1.07 8.39 14.97", "O 8.33 0.67 14.96", "H 4.35 1.97 14.26", "H 7.15 3.49 14.25", "H 1.55 0.46 14.25", "H -0.90 5.03 14.25", "H 4.61 8.09 14.22", "H 1.84 6.63 14.21", "Ga 2.95 4.54 13.39", "Ga 0.54 9.04 13.38", "Ga 5.76 6.05 13.38", "Ga -2.27 7.57 13.38", "Ga 0.15 3.01 13.36", "Ga 8.22 1.46 13.33", "N 4.53 1.66 13.30", "N 7.31 3.19 13.29", "N 1.71 0.17 13.28", "N -0.75 4.72 13.28", "N 2.04 6.24 13.28", "N 4.82 7.75 13.28", "N 1.86 3.22 12.45", "N 4.66 4.74 12.45", "N -3.39 6.27 12.45", "Ga 5.58 3.03 12.43", "Ga 2.80 1.53 12.43", "Ga 8.37 4.56 12.43", "Ga 0.32 6.09 12.41", "Ga 10.84 0.01 12.41", "N -0.60 7.78 12.41", "N -0.93 1.71 12.41", "Ga 3.10 7.60 12.40", "N 7.13 0.20 12.36"]}, "second_code": {"method": "r²SCAN+rVV10 single points on the same structures, in our DFT code and in VASP (600 eV), in eV. Both use one k-point, so they compare the codes and aren't converged values.", "OH(surface) + HBr(g) → Br(surface) + H₂O(g)": {"our DFT code": -0.55, "VASP": -0.55}, "taking off GaBr₃(g)": {"our DFT code": 6.55, "VASP": 6.55}}, "run_times": ["r²SCAN+rVV10 relaxation of the starting surface in our DFT code, with other functionals' single points (132 atoms): 1,837 s on 16 vCPUs (Intel Xeon).", "r²SCAN+rVV10 relaxations of a gas in our DFT code, with other functionals' single points, 6 runs (2 to 4 atoms): 29 to 800 s each on 8 vCPUs (AMD EPYC, Intel Xeon).", "relaxations with the treatment undone, on the learned potential PET-MAD-S (1.6): 375 s on 16 vCPUs (AMD EPYC 9755).", "HSE06 single points in our DFT code, from r²SCAN+rVV10's states, 2 runs (128 to 132 atoms): 40 to 66 s each on one H100.", "basin hopping on the learned potentials PET-MAD-XS and PET-MAD-S (1.6), 2 runs (128 atoms): 1,778 to 2,001 s each on 16 vCPUs (AMD EPYC).", "r²SCAN+rVV10 relaxations of a coverage's candidates in our DFT code, with other functionals' single points (128 atoms): 1,818 s on 16 vCPUs (AMD EPYC).", "relaxations with a learned potential, and not DFT, 2 runs (128 atoms): 1 to 2 s each on one shared H100.", "r²SCAN+rVV10 relaxations of the surfaces that products leave behind, in our DFT code, with other functionals' single points (124 atoms): 565 s on 16 vCPUs (AMD EPYC).", "single point with r²SCAN+rVV10 in our DFT code, 3 runs (124 to 132 atoms): 45 to 172 s each on 16 vCPUs (AMD EPYC, AMD EPYC 9755, Intel Xeon)."]}